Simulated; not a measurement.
{"formula": "Ca3Pd3Pt", "space_group": "Cmcm", "property": "plasma frequency and Fermi velocity", "method": {"name": "r²SCAN", "program": "The DFT code and BoltzTraP2 26.3.1", "known_error": "In our tests on 28 metals, its plasma frequencies missed the measured ones by 13% in the median and were mostly too high, most of all in the magnets Fe and FeSn, at 1.7 and 2.6 times the measured."}, "notes": ["BoltzTraP2 interpolated the bands from 2112 irreducible k-points. The sums over the Fermi surface are at 300 K, without spin–orbit coupling. The plasma frequency is Drude's, unscreened. All electrons are taken to have one mean free path λ, which isn't calculated. Correlations that make electrons heavier are left out."], "structure": {"cell": {"a": 4.436, "b": 10.133, "c": 13.568}, "sites": [["Ca", "4c", 0, 0.0048, 0.25], ["Ca", "8f", 0, 0.2882, 0.098], ["Pd", "4c", 0, 0.7207, 0.25], ["Pd", "8f", 0, 0.4238, 0.5897], ["Pt", "4a", 0, 0, 0]], "relaxed_in": "r²SCAN", "starting_structure": "a calculated one from the Alexandria database"}, "values": {"plasma_frequency_eV": 3.18, "rms_fermi_velocity_1e5_m_per_s": 4.54, "resistivity_times_mean_free_path_1e-16_ohm_m2": 24.2, "lowest_plasma_frequency_eV": 2.54, "highest_plasma_frequency_eV": 3.96, "resistivity_times_mean_free_path_along_best_axis_1e-16_ohm_m2": 15.9, "resistivity_times_mean_free_path_along_worst_axis_1e-16_ohm_m2": 33.6}, "ground_state": {"method": "r²SCAN", "program": "dft", "energy_above_hull_meV_per_atom": 72, "magnetic_order": "none"}, "notes_on_the_results": {"notes": ["The plasma frequency is 3.96 eV along c, 2.86 along b and 2.54 along a, with a root mean square of 3.18. On their own k-mesh, these sums have 0.41 states per eV and atom at the Fermi level.", "The resistivity times λ is 15.9 × 10⁻¹⁶ Ω m² along c, 31.9 along a and 33.6 along b, with a harmonic mean of 24.2."]}, "run_times": {"this_property": ["r²SCAN single point with band energies, 11 runs (14 atoms, 160 k-points): from 14 s (bands at 147 k-points) to 67 s (bands at 704 k-points) on 16 vCPUs, summing to 7.4 min.", "BoltzTraP2, band interpolation and Boltzmann transport, 5 runs (14 atoms): from 2 s (5 bands, 60 irreducible k-points) to 20 s (6 bands, 2,112 irreducible k-points) on 4 vCPUs (AMD EPYC), summing to 34 s.", "Together these used 2.0 vCPU-hours."]}}